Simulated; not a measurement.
{"formula": "CuCm4O7", "space_group": "C2/m", "property": "magnetic ground state among collinear orders", "method": {"name": "r²SCAN", "program": "dft", "known_error": "On compounds of Ce, Yb and the actinides in our tests, it told rightly whether a magnet has a net moment or is an antiferromagnet in 29 of 41, and gave moments to 30 of 43 that have no magnetic order."}, "notes": ["The moments are spins alone, and a site's is that within a sphere whose radius is about 0.4 of its atom's shortest bond.", "A label such as Cm1 counts that element's sites, in the structure's order.", "The values with spin–orbit coupling rest on a further run, with no atom moved and the spins started along c. All the others leave it out.", "Nearly all the compounds of Cm from which the hull is built are copies of like elements' compounds, so a missing competing phase is likelier than usual.", "r²SCAN binds monovalent Cu in oxides too weakly against divalent Cu and the metal, by about 0.1 eV for each Cu atom in our test against measurement. So it makes Cu₂O unstable against CuO and Cu, though the real one is stable.", "The fillings of the 5f orbitals in these states weren't compared, so some of the difference between them may not be a coupling of the spins.", "With spin–orbit coupling a gap in r²SCAN is usually too narrow, so it needn't be nearer the real one than the gap without."], "caution": "Some of these results are doubtful; see the notes after them.", "structure": {"cell": {"a": 12.953, "b": 3.942, "c": 9.064, "beta": 133.26}, "sites": [["Cu", "2a", 0, 0, 0], ["Cm", "4i", 0.2552, 0, 0.8464], ["Cm", "4i", 0.4171, 0, 0.6129], ["O", "2b", 0, 0.5, 0], ["O", "4i", 0.0863, 0, 0.8916], ["O", "4i", 0.2046, 0, 0.5562], ["O", "4i", 0.3665, 0, 0.3041]], "relaxed_in": "r²SCAN", "starting_structure": "a guess, made by putting other elements into another crystal's structure, with its cell estimated from like compounds, by learned potentials and a fit to DFT's volumes"}, "values": {"magnetic_order": "antiferromagnetic", "kind_of_order_is_decided_in_this_method": true, "net_moment_μB_per_formula_unit": 0.0, "site_moments_μB": {"Cu": [0.46, -0.46], "Cm1": [6.22, -6.22], "Cm2": [6.36, -6.36], "O2": [0.06, -0.06]}, "with_spin_orbit": {"sizes_of_spin_moments_μB": {"Cu": 0.45, "Cm": {"from": 6.04, "to": 6.18}}}, "without_it_on_the_same_k_points": {"sizes_of_spin_moments_μB": {"Cu": 0.46, "Cm": {"from": 6.22, "to": 6.36}}}, "list_of_orders": [{"order": "the ground state's order (spins opposed in half of the Cm1–Cu pairs at 3.14 Å, 1/3 of the Cm1–Cm2 pairs at 3.67 Å, half of the Cm2–Cm2 pairs at 3.83 Å, all at 3.85 Å, all of the Cu–Cu pairs at 3.95 Å, none of the Cm2–Cu pairs at 4.35 Å, all of the Cm1–Cu pairs at 4.38 Å and all of the Cm1–Cm1 pairs at 4.87 Å)", "energy_meV_per_magnetic_atom": -39}, {"order": "spins opposed in half of the Cm1–Cu pairs at 3.14 Å, 1/3 of the Cm1–Cm2 pairs at 3.67 Å, half of the Cm2–Cm2 pairs at 3.83 Å, none at 3.85 Å, all of the Cu–Cu pairs at 3.95 Å, all of the Cm2–Cu pairs at 4.35 Å, all of the Cm1–Cu pairs at 4.38 Å and all of the Cm1–Cm1 pairs at 4.87 Å", "energy_meV_per_magnetic_atom": -38}, {"order": "spins opposed in half of the Cm1–Cu pairs at 3.14 Å, 2/3 of the Cm1–Cm2 pairs at 3.67 Å, half of the Cm2–Cm2 pairs at 3.83 Å, all at 3.85 Å, all of the Cu–Cu pairs at 3.95 Å, all of the Cm2–Cu pairs at 4.35 Å, all of the Cm1–Cu pairs at 4.38 Å and all of the Cm1–Cm1 pairs at 4.87 Å", "energy_meV_per_magnetic_atom": -37}, {"order": "parallel spins (0.1 μB on Cu)", "energy_meV_per_magnetic_atom": 0}]}, "ground_state": {"method": "r²SCAN", "program": "dft", "energy_above_hull_meV_per_atom": 11}, "notes_on_the_results": {"notes": ["By their coarse meshes of k-points, the list's energies can be several meV off.", "Spins are opposed in half of the Cm1–Cm1 pairs at 3.49 Å and in 1/3 of the Cm1–Cm2 pairs at 3.67 Å. The pairs that O bridges at over 140° are Cu–O–Cu at 3.94 Å (180°), all opposed; Cm–O–Cu at 4.38 Å (165°), all opposed; and Cm–O–Cm at 4.88 to 5.76 Å (178 to 180°), all opposed.", "This is the lowest state found from 31 collinear starts. The list's distances and energies, per Cm, are from rougher runs with fewer k-points, on the structure relaxed from parallel spins. With the two compared states relaxed and with the full k-points, this state lies 41 meV per Cm below parallel spins. The list leaves out further states, from −36 up. In the list, the state at 0 is a metal.", "The ground state's band edges weren't searched for again with spin–orbit coupling, so its gap with that may be too wide.", "Without a U, the gap in r²SCAN of a compound with moments on an open d shell can be several times too narrow."]}}